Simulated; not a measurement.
{"formula": "ZrO2", "space_group": "P4_2/nmc", "property": "Bader charges", "method": {"name": "r²SCAN, with Bader's analysis of the density", "program": "our DFT code", "known_error": "In our tests on over 100 crystals, our DFT code's and VASP's mean charges of an element differed by 0.01 e in the median, and by about 0.3 e at most, in perchlorates, where our DFT code's match a calculation with all the electrons."}, "notes": ["A Bader charge is not an oxidation state: in a salt it's usually smaller, and in an alloy it also counts how the atoms share the space.", "Our own script averages the atoms' charges, and gives any maximum of the density on a bond between two like atoms of a non-metal or metalloid to those atoms.", "The remaining notes are on the crystal's structure and ground state.", "The gap in r²SCAN is typically 20 to 30% too narrow, by our tests."], "structure": {"origin_choice": 2, "cell": {"a": 3.601, "c": 5.228}, "sites": [["Zr", "2a", 0.75, 0.25, 0.75], ["O", "4d", 0.25, 0.25, 0.0532]], "relaxed_in": "r²SCAN", "starting_structure": "a calculated one from the Materials Project"}, "values": {"mean_charges_e": {"Zr": 2.7, "O": -1.35}, "mean_basin_volumes_Å3": {"Zr": 9.9, "O": 12.0}}, "ground_state": {"method": "r²SCAN", "program": "our DFT code", "energy_above_hull_meV_per_atom": 27, "magnetic_order": "none"}, "notes_on_the_results": {"notes": ["The remaining notes are on the crystal's structure and ground state.", "The crystal lies 27 meV per atom above another structure of this formula, a measured one (COD 2300296) in space group P2_1/c."]}, "run_times": {"this_property": ["Our DFT code, r²SCAN single point with Bader charges (6 atoms, 500 k-points): 4 s on 4 vCPUs (AMD EPYC)."]}}